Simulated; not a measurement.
{"material": "amorphous B₇₃Si₂₇ at 2.419 g/cm³", "family": "covalent amorphous films", "design": {"base": "B", "second": "Si", "second_percent": 27, "third": null, "third_percent": 0, "fourth": null, "fourth_percent": 0, "packing": 101}, "nominal_atomic_percent": {"B": 73.0, "Si": 27.0}, "method": "Learned potentials (NEPs) cooled 6 melts of about 100 atoms (starting temperature 2200 to 2500 K) at 5 to 75 K/ps, at the design's density. Of several coolings of each, the amorphous one of lowest energy was annealed by the learned potential PET-MAD. The amorphous ones were 6 from NEP89. r²SCAN+rVV10 then relaxed each glass's atoms at 0 K. Springs hindered gas molecules from forming while it was hot, and where there is Si they also hinder any O from bonding to C or H. The density is an input. So fast a quench leaves far more dangling bonds than a real film has, and the composition may really crystallise or unmix. VASP then calculated the cells in r²SCAN+rVV10 at one k-point, without spin. A cell counts as relaxed if no force is over 0.15 eV/Å. A learned potential proposes how the ions follow a strain or a field, and directions in which it slides are pinned. That can leave one cell's modulus a fifth too high. The moduli are Voigt's averages, an upper bound. Neighbours are counted within 0.4 Å of the sum of their covalent radii but not across four-membered rings, and their means are over the atoms other than hydrogen. The mean bond length averages each kind of bond's median, and leaves out bonds to hydrogen. The formation energy is from the elements' crystals and molecules, whose runs had their own cutoff and k-meshes, with no correction. The electrons' responses are plain r²SCAN's. The spectrum is of independent electrons on a finer mesh, with the empty bands raised by HSE06's shift. The index is at 633 nm, from ε∞ in a finite field, with that spectrum's dispersion. A defect's absorption can pull a cell's index below √ε∞.", "check_against_measurements": {"summary": "Against measurements on deposited films, at their measured densities, this method's mean error, and its root-mean-square error in a change, were: Young's modulus 15% high and 31% (9 cases, and 4 with no value); index 31% high and 76% (10 cases, and 7 with no value); dielectric constant κ 4% low and 23% (13 cases, and 1 with no value). Over amorphous materials of all sorts, they were 1% high and 2% for 50 bond lengths, and 1% high and 13% for 53 coordination numbers. The index did no better than predicting no change. No formation energy or thermal conductivity was compared.", "properties": {"Young's modulus": {"bar": "missed, with an error in a change of 31%, against a bar of 22% and 143% for predicting no change", "least_change_taken_as_resolved": "37%"}, "dielectric constant κ": {"bar": "missed, with an error in a change of 23%, against a bar of 15% and 40% for predicting no change", "least_change_taken_as_resolved": "27%"}, "mean bond length": {"bar": "missed, with an error in a change of 2.7% among films, against a bar of 2% and 22% for predicting no change", "least_change_taken_as_resolved": "4%"}, "mean coordination number": {"bar": "missed, with an error in a change of 13% (15% among films), against a bar of 10% and 69% for predicting no change", "least_change_taken_as_resolved": "17%"}}, "failed": {"refractive index": "an error in a change of 76%, against a bar of 3.5% and 18% for predicting no change"}}, "density_g_per_cm3": {"mean": 2.419, "standard_error": 0.0, "cells": 6}, "youngs_modulus_gpa": {"mean": 225.443, "standard_error": 5.803, "cells": 6}, "mean_coordination": {"mean": 5.367, "standard_error": 0.024, "cells": 6}, "mean_bond_length_angstrom": {"mean": 1.918, "standard_error": 0.003, "cells": 6}, "formation_energy_ev_per_atom": {"mean": 0.263, "standard_error": 0.009, "cells": 6}, "pressure_gpa": {"mean": -3.047, "standard_error": 0.884, "cells": 6}, "reuss_lower_bound_on_youngs_modulus_gpa": 218.938, "neighbours": {"B": {"B": {"number": 4.438, "median_distance_angstrom": 1.789}, "Si": {"number": 1.258, "median_distance_angstrom": 2.068}}, "Si": {"B": {"number": 3.401, "median_distance_angstrom": 2.068}, "Si": {"number": 1.074, "median_distance_angstrom": 2.401}}}, "notes_on_the_results": {"remarks": ["Cell 1 gave no response to a field. The electrons didn't reach self-consistency.", "Cell 2 gave no response to a field. Its ε∞ was very uneven or far too large, as a level in the gap can make it, and is left out.", "Cell 3 gave no response to a field. The electrons didn't reach self-consistency.", "Cell 4 gave no response to a field. The electrons didn't reach self-consistency.", "HSE06's highest filled and lowest empty levels at Γ, which may be a defect's, lie 0.52, 0.53, 0.47, 0.28 eV apart in the cells. It puts the six levels on each side of the gap 0.39 eV further apart, on average, than r²SCAN does."]}, "run_times": ["melt and quenches on learned NEPs in LAMMPS, and an anneal on PET-MAD-S 1.6, 6 runs (99 to 101 atoms): 4,695 to 5,380 s each on 4 vCPUs (AMD EPYC).", "r²SCAN+rVV10 relaxation in VASP, 6 runs (99 to 101 atoms): 274 to 701 s each on 16 vCPUs (AMD EPYC, Intel Xeon).", "r²SCAN response to a field in VASP, with no result, 3 runs: 3,795 to 5,031 s each on 16 vCPUs (AMD EPYC, Intel Xeon).", "r²SCAN+rVV10 elastic constants in VASP, 6 runs (99 to 101 atoms): 575 to 863 s each on 16 vCPUs (AMD EPYC, Intel Xeon).", "HSE06 levels in VASP, 4 runs (99 to 101 atoms): 40 to 62 s each on 16 vCPUs (AMD EPYC, Intel Xeon).", "r²SCAN optical spectrum in VASP, 4 runs (99 to 101 atoms): 208 to 268 s each on 16 vCPUs (AMD EPYC, Intel Xeon).", "r²SCAN response to a field in VASP (101 atoms): 1,155 s on 16 vCPUs (AMD EPYC).", "r²SCAN+rVV10 force constants in VASP (101 atoms): 373 s on 16 vCPUs (Intel Xeon)."]}